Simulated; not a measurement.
{"series": "Ions by the loss of Cl from MCl4(OiPr), in the gas", "what_changes": "the central atom, M", "about": "These values are gathered from the members' own records, and the series may have further members that aren't given here. A pair of members is compared in the methods that have both. The methods disagree on it if two put it in opposite orders, each by more than any stated margin, and it's otherwise too close to tell if one is within that margin. Signs are counted likewise. A percentage is null where the mean size is within the margin. Agreement between methods doesn't show that they're right.", "quantities": [{"quantity": "the threshold at 0 K of dissociative attachment, with the electron on what is lost, in eV", "methods_and_checks": ["A threshold is the least energy that an electron has to bring for the parts at rest, with no barrier or resonance calculated, and a negative one means that the step gives out energy. Single points in PySCF, in a triple-zeta basis with diffuse functions (quadruple zeta for CCSD(T)), on ωB97X-D3(BJ) structures, with a shared spin–orbit shift and, unless the value is vertical, zero-point energy. A member may never have been made. Each ion has the lowest form that any start reached. Other isomers weren't searched for, and may lie lower. Thresholds of attachment aren't checked against measurements."], "members": [{"member": "e⁻ + NbCl4(OiPr) → NbCl3(OiPr) + Cl⁻", "ωB97M-V": -0.53, "PBE0-D3(BJ)": -0.31, "r²SCAN-D4": -0.11, "B2GP-PLYP-D3(BJ)": -0.15}, {"member": "e⁻ + TaCl4(OiPr) → TaCl3(OiPr) + Cl⁻", "ωB97M-V": 0.26, "PBE0-D3(BJ)": 0.4, "r²SCAN-D4": 0.46, "B2GP-PLYP-D3(BJ)": 0.53}, {"member": "e⁻ + MoCl4(OiPr) → MoCl3(OiPr) + Cl⁻", "ωB97M-V": -1.3, "PBE0-D3(BJ)": -1.11, "r²SCAN-D4": -0.94, "B2GP-PLYP-D3(BJ)": -0.92}], "agreement": {"margin": 0.05, "all methods": {"on_each_member's_sign": {"agree": 3, "disagree": 0}, "on_each_pair's_order": {"agree": 3, "disagree": 0}}, "PBE0-D3(BJ) against ωB97M-V": {"on_each_member's_sign": {"agree": 3, "disagree": 0}, "on_each_pair's_order": {"agree": 3, "disagree": 0}, "mean_difference": 0.183, "mean_absolute_difference_as_percent_of_the_mean_size": 26.3, "mean_absolute_difference_in_changes_between_members_as_percent_of_their_mean_size": 5.1}, "r²SCAN-D4 against ωB97M-V": {"on_each_member's_sign": {"agree": 3, "disagree": 0}, "on_each_pair's_order": {"agree": 3, "disagree": 0}, "mean_difference": 0.327, "mean_absolute_difference_as_percent_of_the_mean_size": 46.9, "mean_absolute_difference_in_changes_between_members_as_percent_of_their_mean_size": 14.1}, "B2GP-PLYP-D3(BJ) against ωB97M-V": {"on_each_member's_sign": {"agree": 3, "disagree": 0}, "on_each_pair's_order": {"agree": 3, "disagree": 0}, "mean_difference": 0.343, "mean_absolute_difference_as_percent_of_the_mean_size": 49.3, "mean_absolute_difference_in_changes_between_members_as_percent_of_their_mean_size": 7.1}}}, {"quantity": "the threshold at 0 K of dissociative ionisation, in eV", "methods_and_checks": ["A threshold is the least energy that an electron has to bring for the parts at rest, with no barrier or resonance calculated, and a negative one means that the step gives out energy. Single points in PySCF, in a triple-zeta basis with diffuse functions (quadruple zeta for CCSD(T)), on ωB97X-D3(BJ) structures, with a shared spin–orbit shift and, unless the value is vertical, zero-point energy. A member may never have been made. Each ion has the lowest form that any start reached. Other isomers weren't searched for, and may lie lower. The check that follows covers only the members that are marked as within it. On 16 measured thresholds of dissociative ionisation (of halomethanes, three hydrides and three carbonyls), ωB97M-V is off by a mean of 0.25 eV (2.1%), which passes the limit of 3% that was set beforehand, as do its trends."], "members": [{"member": "e⁻ + NbCl4(OiPr) → NbCl3(OiPr)⁺ + Cl + 2 e⁻", "ωB97M-V": 10.03, "PBE0-D3(BJ)": 10.02, "r²SCAN-D4": 10.07, "B2GP-PLYP-D3(BJ)": 10.01}, {"member": "e⁻ + TaCl4(OiPr) → TaCl3(OiPr)⁺ + Cl + 2 e⁻", "ωB97M-V": 10.18, "PBE0-D3(BJ)": 10.15, "r²SCAN-D4": 10.17, "B2GP-PLYP-D3(BJ)": 10.14}, {"member": "e⁻ + MoCl4(OiPr) → MoCl3(OiPr)⁺ + Cl + 2 e⁻", "ωB97M-V": 10.27, "PBE0-D3(BJ)": 10.24, "r²SCAN-D4": 10.26, "B2GP-PLYP-D3(BJ)": 10.19}], "agreement": {"margin": 0.05, "all methods": {"on_each_member's_sign": {"agree": 3, "disagree": 0}, "on_each_pair's_order": {"agree": 2, "disagree": 0, "too_close_to_tell": 1}}, "PBE0-D3(BJ) against ωB97M-V": {"on_each_member's_sign": {"agree": 3, "disagree": 0}, "on_each_pair's_order": {"agree": 3, "disagree": 0}, "mean_difference": -0.0233, "mean_absolute_difference_as_percent_of_the_mean_size": 0.2, "mean_absolute_difference_in_changes_between_members_as_percent_of_their_mean_size": 8.3}, "r²SCAN-D4 against ωB97M-V": {"on_each_member's_sign": {"agree": 3, "disagree": 0}, "on_each_pair's_order": {"agree": 3, "disagree": 0}, "mean_difference": 0.00667, "mean_absolute_difference_as_percent_of_the_mean_size": 0.2, "mean_absolute_difference_in_changes_between_members_as_percent_of_their_mean_size": 20.8}, "B2GP-PLYP-D3(BJ) against ωB97M-V": {"on_each_member's_sign": {"agree": 3, "disagree": 0}, "on_each_pair's_order": {"agree": 2, "disagree": 0, "too_close_to_tell": 1}, "mean_difference": -0.0467, "mean_absolute_difference_as_percent_of_the_mean_size": 0.5, "mean_absolute_difference_in_changes_between_members_as_percent_of_their_mean_size": 25.0}}}, {"quantity": "the threshold at 0 K of dissociative attachment, with the electron on what remains, in eV", "methods_and_checks": ["A threshold is the least energy that an electron has to bring for the parts at rest, with no barrier or resonance calculated, and a negative one means that the step gives out energy. Single points in PySCF, in a triple-zeta basis with diffuse functions (quadruple zeta for CCSD(T)), on ωB97X-D3(BJ) structures, with a shared spin–orbit shift and, unless the value is vertical, zero-point energy. A member may never have been made. Each ion has the lowest form that any start reached. Other isomers weren't searched for, and may lie lower. Thresholds of attachment aren't checked against measurements."], "members": [{"member": "e⁻ + NbCl4(OiPr) → NbCl3(OiPr)⁻ + Cl", "ωB97M-V": 1.14, "PBE0-D3(BJ)": 1.43, "r²SCAN-D4": 1.77, "B2GP-PLYP-D3(BJ)": 1.65}, {"member": "e⁻ + TaCl4(OiPr) → TaCl3(OiPr)⁻ + Cl", "note": "ωB97M-V lies 0.31 eV outside the other functionals' range for this value, so the main value is unsure. In smaller compounds of transition metals where it did so, CCSD(T) usually lay towards the others. In ωB97M-V, TaCl3(OiPr)⁻ is a mixture of spins (⟨S²⟩ is 0.18, against 0.00 for a pure singlet), and no energy is corrected for that.", "ωB97M-V": 2.26, "PBE0-D3(BJ)": 2.58, "r²SCAN-D4": 2.68, "B2GP-PLYP-D3(BJ)": 2.61}, {"member": "e⁻ + MoCl4(OiPr) → MoCl3(OiPr)⁻ + Cl", "note": "ωB97M-V lies 0.34 eV outside the other functionals' range for this value, so the main value is unsure. In smaller compounds of transition metals where it did so, CCSD(T) usually lay towards the others.", "ωB97M-V": -0.18, "PBE0-D3(BJ)": 0.17, "r²SCAN-D4": 0.52, "B2GP-PLYP-D3(BJ)": 0.38}], "agreement": {"margin": 0.05, "all methods": {"on_each_member's_sign": {"agree": 2, "disagree": 1}, "on_each_pair's_order": {"agree": 3, "disagree": 0}}, "PBE0-D3(BJ) against ωB97M-V": {"on_each_member's_sign": {"agree": 2, "disagree": 1}, "on_each_pair's_order": {"agree": 3, "disagree": 0}, "mean_difference": 0.32, "mean_absolute_difference_as_percent_of_the_mean_size": 26.8, "mean_absolute_difference_in_changes_between_members_as_percent_of_their_mean_size": 2.5}, "r²SCAN-D4 against ωB97M-V": {"on_each_member's_sign": {"agree": 2, "disagree": 1}, "on_each_pair's_order": {"agree": 3, "disagree": 0}, "mean_difference": 0.583, "mean_absolute_difference_as_percent_of_the_mean_size": 48.9, "mean_absolute_difference_in_changes_between_members_as_percent_of_their_mean_size": 11.5}, "B2GP-PLYP-D3(BJ) against ωB97M-V": {"on_each_member's_sign": {"agree": 2, "disagree": 1}, "on_each_pair's_order": {"agree": 3, "disagree": 0}, "mean_difference": 0.473, "mean_absolute_difference_as_percent_of_the_mean_size": 39.7, "mean_absolute_difference_in_changes_between_members_as_percent_of_their_mean_size": 8.6}}}]}